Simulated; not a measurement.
{"formula": "CoFeSe2", "space_group": "P-4m2", "property": "altermagnetism and spin splitting", "method": {"name": "r²SCAN+rVV10", "program": "dft", "known_error": "Its classing of a given order agreed with a second analysis for all 137 antiferromagnets in our tests, so it is as sure as the calculated order and structure."}, "notes": ["These values belong to the calculated collinear order, which may well not be the real one, and another order would have others.", "The remaining notes are on the crystal's structure and ground state.", "r²SCAN's large moments can open a gap in a chalcogenide or pnictide of Fe, Co or Ni that is really a metal, as FeSe is, though a real gap may also be over twice as wide.", "r²SCAN+rVV10 can choose the wrong magnetic order, or give one to a crystal that really has none."], "caution": "The crystal's structure or ground state is in some doubt; see the notes after the results.", "structure": {"cell": {"a": 3.819, "c": 5.555}, "sites": [["Co", "1a", 0, 0, 0], ["Fe", "1b", 0.5, 0.5, 0], ["Se", "2g", 0, 0.5, 0.2643]], "relaxed_in": "r²SCAN+rVV10", "starting_structure": "a calculated one from the Alexandria database"}, "values": {"is_altermagnet": false, "largest_spin_moment_within_a_sphere_μB": 3.18}, "ground_state": {"method": "r²SCAN+rVV10", "program": "dft", "energy_above_hull_meV_per_atom": 36, "magnetic_order": "antiferromagnetic"}, "notes_on_the_results": {"notes": ["In the calculated order, spins are opposed in half of the Co–Fe pairs at 2.70 Å and in half of the Co–Co pairs at 3.82 Å. The real crystal's pattern can be another.", "It isn't an altermagnet, since a translation takes one spin's atoms to the other's, which makes the two spins' bands the same at every k-point. None of the orders that were searched is one.", "The remaining notes are on the crystal's structure and ground state.", "Learned potentials relaxed some other structures of this formula and put them higher, and DFT didn't calculate them, so one may still be lower.", "In its magnetic order, a distortion strains the crystal by up to 1.7% and shifts atoms by up to 0.10 Å, which is averaged out in the structure that is given."]}}